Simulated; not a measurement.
{"compound": "Ag4(C6H14PSSe)4", "formula": "C24H56Ag4P4S4Se4", "g_per_mol": 1344.2, "ligands_with_charges_guessed_from_their_bond_lengths": {"C6H14PSSe": "CC(C)P(=S)([Se-])C(C)C, bound by 1 S and 1 Se to 3 metal atoms"}, "crystal": "The start is a measured structure (at 100 K, Panneerselvam et al., 2009, doi:10.1039/b812074a; COD 7200273). Some of its sites were disordered, and only one of each was kept. As it's used here, it's in P2_1/c and is made of molecules, with 4 C24H56Ag4P4S4Se4 in a primitive cell.", "method": "Plane-wave PAW DFT in VASP 6.6.1, at 520 eV, without spin–orbit coupling. rev-vdW-DF2 relaxed the crystal, with its cell and in its starting symmetry unless a mode at Γ proved clearly unstable, and the free molecule. r²SCAN-D4, r²SCAN+rVV10 and, in all but the dearest crystals, PBE0-D4 are single points on those structures. The compound is taken to stay this crystal and to evaporate whole: melting, other crystal forms, the loss of a ligand and decomposition weren't calculated, so a value doesn't show that it can be sublimed. Each molecule is in a cube that keeps it over 9 Å from its images, with a dipole correction. The crystal's k-mesh is 2×1×1 for its energies, in a primitive cell of 11.1×16.4×23.1 Å, and repeats over at least 10.5 Å for its relaxation. PBE0's exact exchange is cut off at 7 Å in both phases. No other size of molecule was tried in the vapour. Its vibrations weren't calculated, so it has no vapour pressure, and the crystal's stability is untested.", "known_errors": ["In a check against measurements, rev-vdW-DF2 met our marks for enthalpies and temperatures, but missed our mark for changes between like compounds. They're mostly halides, carbonyls, cyclopentadienyls and β-diketonates, with no amide or alkoxide. Some vibrations, single points and gases' shapes were redone after its first scores.", "On 69 measured crystals the enthalpy's mean error was 13% in rev-vdW-DF2, 13% in r²SCAN-D4, 19% in r²SCAN+rVV10 and 11% in PBE0-D4, with biases of +8%, +3%, +17% and +3%. Part of that is the measurements', as two of one compound differ by 13% on average, in the 39 that have several. In rev-vdW-DF2 the change between 92 like pairs was off by 14 kJ/mol (81% of its mean size), with the right sign in 40 of the 53 changes of 10 kJ/mol or more.", "On 29, the kelvins at which a measured pressure is reached were off by 8%, 12%, 8% and 12%, in that order of methods, and the pressures by a mean 1.0, 1.6, 1.0 and 1.7 powers of ten. For the 16 metal-organics, hypothetical packings included, log10 of the calculated pressure over the measured one averaged +1.2, +1.9, +0.1 and +2.4, and 9 M(acac)3's entropies of sublimation were 12 to 20% too high, which r²SCAN+rVV10's high enthalpies offset.", "Hypothetical packings were off by 24% in 25 enthalpies and 15% in 6 temperatures, in rev-vdW-DF2. The worst temperature, ZrBr4's, was off by -44%.", "A second DFT program, our DFT code, repeated 44 early crystals' static energies on the same structures. It differed by a mean 1.5% in r²SCAN+rVV10, but was always lower in rev-vdW-DF2: by 4 to 7% for compounds with carbon, and by up to 18% for halides.", "In small crystals, 680 eV (six tested) or finer grids (five) moved the static energies by 0.6% at most. Another 3 Å on the least vacuum and the mesh's least repeat (eleven) moved them by up to 0.3%, or 2% in SbI3. A larger cell for the vibrations moved six crystals' entropies by up to 1.6%, and their lowest optical modes by up to 7%, but in 39 whose first cell had forces of over 0.04 eV/Å it moved the entropy by up to 6%, and in 17 of those a low mode by 10 to 58%. ", "For a random 30 early molecules of over 35 atoms, a longer search of the gas's shapes, from another seed, gained at most 0.6 kJ/mol (0.3% of the static energy). "], "spin": {"net_unpaired_electrons": "0", "about": "No other spin of the crystal's own molecule was calculated. The monomer's spin was chosen separately."}, "sublimation": [{"change": "Ag4(C6H14PSSe)4, crystal → Ag4(C6H14PSSe)4, gas", "static_energy_kJ_per_mol": {"rev-vdW-DF2": 254.4, "r²SCAN-D4": 224.3, "r²SCAN+rVV10": 255.7, "PBE0-D4": 227.5, "range": "31.4 kJ/mol, 13% of their mean size"}, "enthalpy_at_298_K_kJ_per_mol_guessed_as_2RT_less": {"rev-vdW-DF2": 249.4, "r²SCAN-D4": 219.3, "r²SCAN+rVV10": 250.8, "PBE0-D4": 222.5, "range": "31.5 kJ/mol, 13% of their mean size"}}, {"change": "1/4 Ag4(C6H14PSSe)4, crystal → AgC6H14PSSe (the monomer), gas", "static_energy_kJ_per_mol": {"rev-vdW-DF2": 220.6, "r²SCAN-D4": 226.5, "r²SCAN+rVV10": 237.9, "PBE0-D4": 220.1, "range": "17.8 kJ/mol, 8% of their mean size"}, "enthalpy_at_298_K_kJ_per_mol_guessed_as_2RT_less": {"rev-vdW-DF2": 215.6, "r²SCAN-D4": 221.5, "r²SCAN+rVV10": 233.0, "PBE0-D4": 215.2, "range": "17.8 kJ/mol, 8% of their mean size"}}], "parts_of_the_first_static_energy_kJ_per_mol": {"parting_the_rigid_molecules_in_rev-vdW-DF2": 269.5, "their_relaxing_in_the_gas_in_rev-vdW-DF2": -15.1, "the_D4_term_of_r²SCAN-D4": 164.1, "the_D4_term_of_PBE0-D4": 264.1}, "in_rev-vdW-DF2": {"mean_bonds_Å": {"measured": {"Ag–S": 2.504, "Ag–Se": 2.614, "Ag to Ag (bridged, and perhaps no bond)": 3.06}, "relaxed_crystal": {"Ag–S": 2.513, "Ag–Se": 2.635, "Ag to Ag (bridged, and perhaps no bond)": 3.017}, "gas": {"Ag–S": 2.512, "Ag–Se": 2.631, "Ag to Ag (bridged, and perhaps no bond)": 2.995}}, "crystal": {"density_g_per_cm3": 2.175, "short_contacts_between_molecules_Å": {"C···H": 2.52, "S···H": 2.78, "H···H": 2.1, "Ag···C": 4.06}, "space_group": "P2_1/c", "hall_symbol": "-P 2ybc", "cell_Å_and_degrees": [11.053, 16.434, 23.064, 90.0, 101.465, 90.0], "fractional_sites": "Ag 0.6562 0.3198 0.0149; Ag 0.6431 0.1765 0.9287; Ag 0.8245 0.3188 0.9313; Ag 0.8512 0.1878 0.0285; Se 0.4777 0.2922 0.9228; Se 0.8392 0.4238 0.0201; Se 0.6714 0.0833 0.0252; Se 0.9895 0.2034 0.9482; S 0.6027 0.2626 0.1077; S 0.7244 0.1294 0.8400; S 0.6975 0.3717 0.8362; S 0.9639 0.2572 0.1206; P 0.5225 0.3679 0.8489; P 0.9752 0.3750 0.0982; P 0.5742 0.1432 0.0915; P 0.9078 0.1245 0.8711; C 0.2843 0.3371 0.7819; C 0.4567 0.2424 0.7667; C 0.4669 0.5250 0.8063; C 0.5407 0.5083 0.9176; C 0.1651 0.3521 0.0359; C 0.2249 0.3790 0.1460; C 0.9737 0.5286 0.1534; C 0.8227 0.4214 0.1743; C 0.7676 0.0969 0.1824; C 0.5873 0.9984 0.1585; C 0.3400 0.1523 0.1165; C 0.3524 0.1563 0.0082; C 0.8853 0.9895 0.9394; C 0.9261 0.9631 0.8371; C 0.1283 0.1393 0.8284; C 0.9592 0.2427 0.7922; C 0.4218 0.3294 0.7803; C 0.4659 0.4715 0.8607; C 0.1338 0.3988 0.0883; C 0.9513 0.4377 0.1619; C 0.6279 0.0878 0.1621; C 0.4069 0.1204 0.0688; C 0.9539 0.0183 0.8918; C 0.9890 0.1546 0.8116; H 0.2287 0.3130 0.7403; H 0.2557 0.4006 0.7864; H 0.2613 0.3017 0.8188; H 0.4352 0.1998 0.8002; H 0.4033 0.2240 0.7232; H 0.5556 0.2368 0.7658; H 0.4412 0.5880 0.8153; H 0.4014 0.5040 0.7667; H 0.5598 0.5262 0.7958; H 0.6398 0.5098 0.9162; H 0.5296 0.4729 0.9567; H 0.5097 0.5712 0.9229; H 0.2593 0.3679 0.0305; H 0.1621 0.2860 0.0434; H 0.1010 0.3670 0.9943; H 0.2076 0.3174 0.1614; H 0.2197 0.4231 0.1814; H 0.3197 0.3803 0.1379; H 0.9066 0.5531 0.1155; H 0.0674 0.5415 0.1462; H 0.9620 0.5621 0.1934; H 0.8085 0.4569 0.2130; H 0.8081 0.3566 0.1829; H 0.7520 0.4398 0.1359; H 0.7961 0.0702 0.2269; H 0.7962 0.1612 0.1844; H 0.8160 0.0652 0.1516; H 0.6209 0.9663 0.1228; H 0.4864 0.9908 0.1512; H 0.6271 0.9678 0.2006; H 0.3673 0.2157 0.1279; H 0.3598 0.1151 0.1570; H 0.2395 0.1515 0.1000; H 0.3579 0.2233 0.0093; H 0.2539 0.1396 0.9955; H 0.3998 0.1335 0.9737; H 0.7853 0.9888 0.9216; H 0.9153 0.9274 0.9539; H 0.9026 0.0295 0.9784; H 0.9489 0.8995 0.8502; H 0.9793 0.9798 0.8033; H 0.8270 0.9658 0.8170; H 0.1714 0.1551 0.7906; H 0.1510 0.0754 0.8400; H 0.1714 0.1776 0.8663; H 0.0023 0.2853 0.8273; H 0.8590 0.2541 0.7823; H 0.9957 0.2554 0.7520; H 0.4445 0.3706 0.7461; H 0.3701 0.4616 0.8665; H 0.1336 0.4648 0.0789; H 0.0222 0.4141 0.1989; H 0.5828 0.1210 0.1938; H 0.4020 0.0532 0.0658; H 0.0544 0.0202 0.9101; H 0.9477 0.1139 0.7750"}, "gas": {"Ag4(C6H14PSSe)4": {"search": "The learned potential OrbMol-v2 relaxed 40 shaken starts, with any groups turned, and no other isomer tried. DFT relaxed the shape that it has in the crystal's start, and the potential's lowest. They ended within 0.3 kJ/mol.", "ligand_atoms_at_bonding_distance": "Ag has 1 S and 2 Se (×4)", "dipole_D": 0.05, "structure_Å": "Ag -1.197 0.417 1.326; Ag -0.544 -1.558 -0.802; Ag 0.051 1.393 -1.192; Ag 1.690 -0.252 0.667; Se -2.970 -0.760 -0.253; Se -0.472 2.895 0.929; Se 0.959 -2.733 1.038; Se 2.483 0.598 -1.714; S -0.984 -0.821 3.502; S 0.335 -2.037 -3.105; S -1.813 1.545 -2.869; S 2.463 1.313 2.473; P -3.357 0.625 -1.982; P 1.402 2.987 2.168; P -0.123 -2.561 3.002; P 2.078 -1.051 -3.189; C -5.571 -0.954 -2.747; C -3.329 -1.503 -3.790; C -5.183 2.674 -2.526; C -3.971 2.780 -0.312; C 2.961 3.850 0.016; C 3.620 4.687 2.306; C 0.270 5.057 3.721; C -0.055 2.679 4.531; C 2.250 -1.948 4.341; C 1.678 -4.408 4.152; C -1.957 -4.133 4.413; C -2.468 -3.686 1.980; C 3.478 -2.944 -1.684; C 3.520 -3.227 -4.193; C 3.623 0.305 -5.126; C 1.134 0.773 -5.082; C -4.241 -0.394 -3.260; C -4.599 1.863 -1.364; C 2.456 4.305 1.386; C 0.885 3.658 3.822; C 1.128 -2.988 4.309; C -1.368 -3.942 3.011; C 3.511 -2.225 -3.034; C 2.229 -0.276 -4.871; H -6.047 -1.549 -3.543; H -6.280 -0.167 -2.449; H -5.406 -1.616 -1.883; H -3.145 -2.259 -3.011; H -3.817 -2.002 -4.643; H -2.357 -1.112 -4.121; H -5.893 3.418 -2.132; H -5.721 2.050 -3.254; H -4.383 3.214 -3.057; H -3.144 3.361 -0.749; H -3.582 2.212 0.546; H -4.730 3.488 0.060; H 3.561 4.654 -0.441; H 3.602 2.960 0.116; H 2.134 3.609 -0.667; H 4.251 3.808 2.511; H 3.286 5.104 3.267; H 4.244 5.447 1.810; H -0.637 5.039 3.096; H 0.964 5.800 3.301; H -0.020 5.401 4.727; H -0.234 3.025 5.561; H 0.364 1.664 4.569; H -1.025 2.629 4.012; H 2.900 -2.138 5.211; H 1.858 -0.924 4.412; H 2.867 -2.016 3.432; H 2.191 -4.521 3.184; H 0.898 -5.180 4.222; H 2.414 -4.604 4.948; H -2.455 -3.210 4.748; H -1.200 -4.410 5.161; H -2.711 -4.936 4.386; H -3.022 -2.767 2.226; H -3.179 -4.527 1.983; H -2.061 -3.585 0.963; H 2.565 -3.554 -1.593; H 4.348 -3.615 -1.601; H 3.509 -2.237 -0.842; H 4.360 -3.929 -4.064; H 3.635 -2.744 -5.174; H 2.586 -3.812 -4.203; H 3.652 0.753 -6.132; H 4.418 -0.452 -5.073; H 3.852 1.099 -4.397; H 1.303 1.646 -4.433; H 0.135 0.372 -4.860; H 1.151 1.115 -6.129; H -4.425 0.332 -4.074; H -5.388 1.253 -0.888; H 1.774 5.165 1.254; H 1.837 3.703 4.382; H 0.545 -2.910 5.246; H -0.792 -4.838 2.713; H 4.407 -1.580 -3.079; H 2.043 -1.125 -5.554"}, "AgC6H14PSSe (the monomer)": {"search": "The learned potential OrbMol-v2 relaxed 32 shaken starts, with its groups turned and its ligands swung about the metal. DFT relaxed the shape that it has in the crystal's start, and the potential's lowest. They ended within 0.3 kJ/mol.", "net_unpaired_electrons": 0, "ligand_atoms_at_bonding_distance": "Ag has 1 S and 1 Se", "dipole_D": 1.27, "structure_Å": "Ag -1.507 0.261 -1.190; Se 0.867 1.162 -0.714; S -1.261 -1.385 0.687; P 0.544 -0.440 0.795; C 1.824 -2.369 -0.758; C 1.865 -2.720 1.749; C 2.140 0.867 2.699; C -0.348 1.342 2.746; C 1.903 -1.693 0.612; C 0.736 0.293 2.489; H 2.677 -3.056 -0.878; H 0.895 -2.952 -0.848; H 1.853 -1.632 -1.573; H 0.897 -3.245 1.762; H 2.027 -2.266 2.737; H 2.656 -3.470 1.591; H 2.346 1.661 1.963; H 2.928 0.105 2.616; H 2.209 1.311 3.705; H -0.270 1.704 3.783; H -1.354 0.925 2.597; H -0.222 2.201 2.069; H 2.832 -1.096 0.667; H 0.570 -0.566 3.166"}}}, "run_times": ["r²SCAN single point on a molecule, to choose its spin, in VASP (96 atoms): 108 s on 32 vCPUs (AMD EPYC).", "rev-vdW-DF2 relaxation of a crystal and its cell in VASP (384 atoms): 2,652 s on 32 vCPUs (AMD EPYC).", "single points on a crystal, up to r²SCAN+rVV10, in VASP (384 atoms): 3,697 s on 32 vCPUs (Intel Xeon).", "single points on a crystal, up to PBE0, in VASP (384 atoms): 24,988 s on 32 vCPUs (AMD EPYC).", "rev-vdW-DF2 single point on a molecule in its crystal's shape, in VASP (96 atoms): 457 s on 32 vCPUs (AMD EPYC).", "a search of a molecule's shapes, with the learned potential OrbMol-v2, 3 runs (24 to 96 atoms): 43 to 344 s each on 8 vCPUs (AMD EPYC, Intel Xeon).", "rev-vdW-DF2 relaxation of a molecule in VASP, 2 runs (96 atoms): 1,005 to 2,020 s each on 32 vCPUs (AMD EPYC, Intel Xeon).", "single points on a molecule, up to r²SCAN+rVV10, in VASP (96 atoms): 1,977 s on 32 vCPUs (AMD EPYC).", "single points on a molecule, up to PBE0, in VASP (96 atoms): 1,083 s on 32 vCPUs (AMD EPYC).", "r²SCAN single point on a molecule, to choose its spin, in VASP, 2 runs (24 atoms): 55 to 75 s each on 16 vCPUs (AMD EPYC, Intel Xeon).", "rev-vdW-DF2 relaxation of a molecule in VASP, 2 runs (24 atoms): 221 to 331 s each on 16 vCPUs (AMD EPYC, Intel Xeon).", "single points on a molecule, up to r²SCAN+rVV10, in VASP (24 atoms): 168 s on 16 vCPUs (AMD EPYC).", "single points on a molecule, up to PBE0, in VASP (24 atoms): 126 s on 16 vCPUs (Intel Xeon)."]}